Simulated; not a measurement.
{"formula": "InAlF6", "space_group": "R-3", "property": "orbital make-up of the electronic states", "method": {"name": "r²SCAN, with Löwdin's projections of the states", "program": "our DFT code", "known_error": "In our tests on 61 crystals, our DFT code and VASP agreed within 0.05 eV on a centre and 1 point on a share nine times in ten, but another choice of orbitals often changes a share by 10 to 60% of itself, and typically moves a centre by 0.1 eV, or by 0.3 for an early metal's d and 0.7 for a metal's p."}, "notes": ["Our DFT code projects the states on free atoms' orbitals, made orthogonal by Löwdin's method, and our own script averages over energy, so counts and shares are approximate.", "A shell's centre is the mean energy of the middle 80% of its filled states, over all its element's atoms, and its marks are the means around their 10% and 90% points. Its count includes its share of the bonds, so a formally empty shell has one too.", "What a shell has below the lowest energy that is counted, as in the 2s bands of N, O and F, is left out, so its count can be short.", "Energies are from the valence-band top, and states are counted down to −12 eV, or −17 for In 5s. A shell may have gaps between its marks, so its centre is a mean and needn't be a level. Weight in a distant band can pull a mark far out, and the centre too.", "The shares of the highest filled and the lowest empty state are means over any states that are degenerate with them. Those within 0.3 eV can differ, since a flatter band nearby can outweigh that state.", "The rest of the states lies in shells that aren't named, such as most elements' outer s, or in no orbital, as between the atoms.", "These states are calculated without spin–orbit coupling, which would split In 5p.", "The remaining notes are on the crystal's structure and ground state.", "The gap of a halide in r²SCAN is typically 25 to 35% too narrow, by our tests."], "values": {"filled_shells": {"In 5s": {"electrons_per_atom": 0.4, "centre_eV": -4.51, "lower_mark_eV": -5.2, "upper_mark_eV": -2.8}, "In 5p": {"electrons_per_atom": 0.5, "centre_eV": -2.68, "lower_mark_eV": -3.9, "upper_mark_eV": -1.2}, "Al 3p": {"electrons_per_atom": 0.5, "centre_eV": -2.77, "lower_mark_eV": -4.1, "upper_mark_eV": -1.5}, "F 2p": {"electrons_per_atom": 5.7, "centre_eV": -1.42, "lower_mark_eV": -3.8, "upper_mark_eV": -0.2}}, "shares_within_0.3_eV_of_the_valence_band_top_percent": {"F 2p": 99, "the rest": 1}, "shares_within_0.3_eV_of_the_conduction_band_bottom_percent": {"In 5s": 57, "F 2p": 10, "Al 3p": 2, "In 5p": 2, "the rest": 29}, "shares_of_the_highest_filled_state_percent": {"F 2p": 98, "the rest": 2}, "shares_of_the_lowest_empty_state_percent": {"In 5s": 60, "F 2p": 8, "the rest": 32}}, "structure": {"cell": {"a": 5.067, "c": 13.488}, "sites": [["In", "3a", 0, 0, 0], ["Al", "3b", 0, 0, 0.5], ["F", "18f", 0.027, 0.3944, 0.2441]], "relaxed_in": "r²SCAN", "starting_structure": "a calculated one from the Alexandria database"}, "ground_state": {"method": "r²SCAN", "program": "our DFT code", "energy_above_hull_meV_per_atom": 0, "magnetic_order": "none"}, "run_times": {"this_property": ["Our DFT code, r²SCAN single point with density of states (8 atoms, 6×6×6 k-mesh, 13×13×13 k-mesh for the density of states): 9 s on 16 vCPUs (AMD EPYC)."]}}